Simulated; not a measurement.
{"formula": "HgCl2", "space_group": "Pnma", "property": "an insulator's quasiparticle gap, as photoemission measures it", "method": {"name": "G₀W₀, starting from the crystal as relaxed in r²SCAN+rVV10", "program": "dft", "settings": {"start": "PBE"}, "as_run": ["G₀W₀ from PBE, by the DFT code, on the structure that r²SCAN+rVV10 relaxed in the DFT code, with the screening's full dependence on frequency and without spin–orbit coupling or phonons."], "by_quantity": ["band gap, least direct gap: G₀W₀ from PBE"], "in_general": "One step of many-body perturbation theory corrects a starting functional's band edges for screened exchange and correlation. Excitons, phonons and spin–orbit coupling, which usually lower absorption edges, are left out. Started from r²SCAN it averaged 0.1 eV above 24 simple solids' measured gaps, and started from HSE06 0.3, scattering by 0.2. From r²SCAN, shallow filled d levels left gaps too narrow, by 1.4 eV in CuCl and 0.5 in ZnO, probably partly because our basis is incomplete. The DFT code calculates the quasiparticle levels. Our own scripts extrapolate them in plane waves and k-points, interpolate the corrections onto the crystal's denser bands, and for heavy atoms may estimate spin–orbit coupling from its effect in r²SCAN.", "caveats": ["One step of GW depends on its start. From PBE it usually leaves gaps too narrow, most with shallow filled d levels, or where it more than doubles PBE's gap."]}, "notes": ["G₀W₀ from PBE, by the DFT code, on the structure that r²SCAN+rVV10 relaxed in the DFT code, with the screening's full dependence on frequency and without spin–orbit coupling or phonons."], "values": {"band_gap_by_G₀W₀_from_PBE_in_eV": 4.82, "least_direct_gap_by_G₀W₀_from_PBE_in_eV": 4.82, "excess_of_the_least_direct_gap_over_the_band_gap_by_G₀W₀_from_PBE_in_eV": 0}, "structure": {"cell": {"a": 12.642, "b": 5.863, "c": 4.269}, "sites": [["Hg", "4c", 0.1249, 0.25, 0.0462], ["Cl", "4c", 0.2676, 0.25, 0.3831], ["Cl", "4c", 0.4833, 0.25, 0.7941]], "relaxed_in": "r²SCAN+rVV10", "starting_structure": "a measured one from the Crystallography Open Database"}, "notes_on_the_results": {"notes": ["Band gap by G₀W₀: 4.82 eV, direct, at Γ.", "In PBE, G₀W₀'s two edge states lie 2.76 eV apart. With bare exact exchange in place of PBE's exchange and correlation they would lie 11.1 eV apart, so screening takes back 6.3 eV. The quasiparticles' weights Z are 0.76 at the top and 0.80 at the bottom.", "Convergence: 18 k-points, with the screening and the empty bands cut off at 100 eV, give an unconverged 4.72 eV. Extrapolating the mesh, from 8 and 18 points, changes that by +0.01 eV. Extrapolating the basis, by runs with harder PAW files and cutoffs of up to 260 eV on a coarser mesh, and by a remainder that is fitted to higher cutoffs in small cells, changes it by +0.09 eV. The numerical error is about ±0.06 eV, mostly from the basis."], "on_the_method": {"caveats": ["The numerical error is about ±0.06 eV, mostly from the basis."], "uncertainty_of_the_calculation": {"band gap": "0.06 eV"}}}, "run_times": {"this_calculation": ["G₀W₀@PBE quasiparticle energies with their ground state, 3 runs (12 atoms): from 61 s (4 k-points, 787 bands, 100 eV screening cutoff) to 3.2 min (4 k-points, 841 bands, 105 eV screening cutoff) on 4 vCPUs, summing to 6.8 min.", "G₀W₀@PBE quasiparticle energies with their ground state, 2 runs (12 atoms): 3.3 min (4 k-points, 1,591 bands, 165 eV screening cutoff) and 5.0 min (18 k-points, 787 bands, 100 eV screening cutoff) on 16 vCPUs.", "G₀W₀@PBE quasiparticle energies with their ground state (12 atoms, 4 k-points, 3,081 bands, 260 eV screening cutoff): 13 min on 60 vCPUs (AMD EPYC).", "r²SCAN+rVV10 single point with band energies (12 atoms, 32 k-points, bands at 8 k-points): 15 s on 4 vCPUs (Intel Xeon).", "r²SCAN single point, 2 runs (12 atoms): 5 s (32 k-points) and 15 s (150 k-points) on 4 vCPUs.", "r²SCAN single point with band energies (12 atoms, 32 k-points, bands at 72 k-points): 7 s on 16 vCPUs (AMD EPYC).", "r²SCAN single point with band energies (12 atoms, 32 k-points, bands at 4 k-points): 10 s on 4 vCPUs (Intel Xeon).", "r²SCAN+SOC single point with band energies (12 atoms, 32 k-points, with a search for the band edges over many further k-points): 96 s on 16 vCPUs (AMD EPYC).", "Together these used 16 vCPU-hours."]}}